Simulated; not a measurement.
{"formula": "Nb2Ru5SnB2", "space_group": "P4/mbm", "property": "Mössbauer parameters", "of": {"nucleus": "119Sn"}, "method": {"name": "r²SCAN", "program": "dft", "known_error": "In our tests its isomer shifts missed 27 measured ones by 0.12 mm/s on average, and its splittings were typically a quarter off, and too large for tin(II)."}, "notes": ["The parameters are for atoms at rest. Velocities are for the γ ray of 23.87 keV. The splitting has the sign of eQVzz, for the excited level's tabulated quadrupole moment Q of −132 mb (Stone, IAEA, INDC(NDS)-0833, 2021).", "The isomer shift is against CaSnO₃ or SnO₂, from the density at the nucleus by a straight line that is fitted to the measured shifts of 27 sites. How well it ranks similar crystals hasn't been tested.", "Spin–orbit coupling is left out, which can move the gradients at and beside Sn. In our tests it moved some heavy elements' by next to nothing, and Bi's in Bi₂Se₃ by over half."], "structure": {"cell": {"a": 9.43, "c": 3.008}, "sites": [["Nb", "4g", 0.1765, 0.6765, 0], ["Ru", "2c", 0, 0.5, 0.5], ["Ru", "8j", 0.0707, 0.2216, 0.5], ["Sn", "2a", 0, 0, 0], ["B", "4g", 0.3783, 0.8783, 0]], "relaxed_in": "r²SCAN", "starting_structure": "a calculated one from the Alexandria database"}, "values": {"sites": {"Sn": {"isomer_shift_mm_per_s": 1.25, "quadrupole_splitting_mm_per_s": -0.75, "Vzz_1e21_V_per_m2": 9.0, "asymmetry": 0, "Vzz_axis": "along c"}}}, "ground_state": {"method": "r²SCAN", "program": "dft", "energy_above_hull_meV_per_atom": 0, "magnetic_order": "none"}, "notes_on_the_results": {"notes": ["By Löwdin's projections, Sn's valence shell holds 1.17 s and 2.79 p electrons, of which the p orbital along the axis of Vzz holds 0.82 electrons, and the two across it 0.98 each on average. These counts move charge from anions to cations, so they compare only between sites with like neighbours, and to about 0.03 electron. In our tests an imbalance of under 0.2 electron followed the gradient poorly. In a few test crystals an s electron was worth about +3.6 mm/s of shift, and a p electron −0.4."]}, "run_times": {"this_property": ["r²SCAN single point with electric field gradients, 2 runs (20 atoms): 16 s (324 k-points) and 19 s (700 k-points) on 16 vCPUs (AMD EPYC).", "r²SCAN single point (20 atoms, 324 k-points): 19 s on 16 vCPUs (AMD EPYC).", "Together these used 14 vCPU-minutes."]}}